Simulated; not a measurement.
{"formula": "Zr3RuRh2", "space_group": "P4/mmm", "property": "electric field gradients and quadrupole couplings", "method": {"name": "r²SCAN", "program": "dft", "known_error": "In our tests on 74 crystals, 83 quadrupole couplings of various elements lay typically 10% from the measured ones, and within 25% four times in five, though small ones can be far off."}, "notes": ["The gradients are for atoms at rest. Vzz is the tensor's principal value of largest size. A coupling is the size of eQVzz/h, for the isotope's tabulated quadrupole moment Q (Stone, IAEA, INDC(NDS)-0833, 2021). A site's number counts its element's sites in the structure's order."], "caution": "Some of these results are doubtful; see the notes after them.", "structure": {"cell": {"a": 3.269, "c": 9.841}, "sites": [["Zr", "1a", 0, 0, 0], ["Zr", "2g", 0, 0, 0.3346], ["Ru", "1d", 0.5, 0.5, 0.5], ["Rh", "2h", 0.5, 0.5, 0.1672]], "relaxed_in": "r²SCAN", "starting_structure": "a calculated one from the Alexandria database"}, "values": {"sites": {"Zr1": {"Vzz_1e21_V_per_m2": null}, "Zr2": {"Vzz_1e21_V_per_m2": null}, "Ru": {"Vzz_1e21_V_per_m2": 1.29, "asymmetry": 0.0, "Vzz_axis": "along c", "isotope": "101Ru", "quadrupole_coupling_size_MHz": 14.4, "highest_NQR_line_MHz": 4.32}, "Rh": {"Vzz_1e21_V_per_m2": -0.68, "asymmetry": 0.0}}}, "ground_state": {"method": "r²SCAN", "program": "dft", "energy_above_hull_meV_per_atom": 53, "magnetic_order": "none"}, "notes_on_the_results": {"notes": ["In 10²¹ V/m², Vzz comes out as +0.36 (asymmetry 0.00) at Zr1 and +0.02 (asymmetry 0.00) at Zr2. That isn't given as a value, since it changes much with the k-points.", "By Löwdin's projections, Ru's d orbitals hold 7.44 electrons, and dxy + dx²−y² − (dxz + dyz)/2 − dz² is −0.05, with z along the axis of Vzz. These counts move charge from anions to cations, so they compare only between sites with like neighbours, and to about 0.03 electron. A positive imbalance makes Vzz more positive, but uneven p orbitals, which aren't counted, often outweigh it.", "At Rh, a coarser mesh of k-points may change the gradient by up to a quarter, or by 0.04 × 10²¹ V/m² where it is small."]}, "run_times": {"this_property": ["r²SCAN single point with electric field gradients (6 atoms, 3,888 k-points): 12 s on 16 vCPUs (AMD EPYC).", "r²SCAN single point with electric field gradients (6 atoms, 1,800 k-points): 20 s on 4 vCPUs (AMD EPYC).", "r²SCAN single point (6 atoms, 864 k-points): 16 s on 4 vCPUs (AMD EPYC).", "Together these used 5.6 vCPU-minutes."]}}